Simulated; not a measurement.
{"formula": "HgZnSe2", "space_group": "Pna2_1", "property": "Seebeck coefficient against doping and temperature", "of": {"carriers": "holes"}, "method": {"name": "Boltzmann equation at a constant relaxation time, on r²SCAN's bands with spin–orbit coupling and without rVV10", "program": "The DFT code and BoltzTraP2 26.3.1", "known_error": "In our tests on 18 doped crystals with gaps under 1 eV in r²SCAN, it missed 76 measured coefficients by 24 μV/K in the median, and nine in ten by under 100. Our checks add no k-points between the lines that a note describes, so a value can occasionally be off by several times what they show, above all where many bands cross near an edge, as in a supercell."}, "notes": ["The undoped values hang on the gap, and the coefficient above all on the assumption that electrons and holes have the same relaxation time. At 300 K they hold only for a perfect crystal, since a real one's defects can outnumber so few carriers.", "Each mass is that of one parabolic band with as many holes and the same conductivity or Seebeck coefficient. Those are of the holes alone, and count the undoped crystal's own among them.", "The values without an axis are for grains of all orientations side by side.", "While one sign of carrier conducts, the coefficient depends on how the relaxation time changes with energy, and not on its length. The second set of values has scattering in proportion to the density of states, which in doped crystals missed measurements by more, nearly always falling short, and sometimes had the wrong sign.", "Doping only moves the Fermi level in the static crystal's bands, which is crude at 10²¹ per cm³. Phonon drag and polarons are left out, and whether the crystal can be so doped or so heated isn't calculated.", "The remaining notes are on the crystal's structure and ground state.", "Without spin–orbit coupling, a narrow gap in r²SCAN+rVV10 of a compound of Sb, Te, Hg or Tl can be too wide as well as too narrow."], "caution": "Some of these results are doubtful; see the notes after them.", "values": {"net_doping_per_cm3": [1e+18, 1e+19, 1e+20, 1e+21], "seebeck_coefficient_microvolt_per_K": {"300 K": [464, 278, 128, 45], "600 K": [457, 392, 210, 85], "900 K": [-151, 374, 270, 119]}, "seebeck_coefficient_with_scattering_by_density_of_states_microvolt_per_K": {"300 K": [null, null, 77, 15], "600 K": [-411, null, 136, 34], "900 K": [-266, -307, null, 55]}, "seebeck_coefficient_by_axis_microvolt_per_K": {"a": {"300 K": [448, 264, 122, 43], "600 K": [468, 383, 204, 83], "900 K": [-126, 379, 264, 116]}, "b": {"300 K": [null, 272, 127, 43], "600 K": [458, 388, 208, 80], "900 K": [-148, 372, 266, 113]}, "c": {"300 K": [null, 315, 139, 48], "600 K": [440, 408, 220, 92], "900 K": [-178, 370, 281, 129]}}, "conductivity_over_relaxation_time_1e18_per_ohm_m_s": {"300 K": [0.036, 0.34, 3.0, 25], "600 K": [0.034, 0.3, 2.8, 25], "900 K": [0.21, 0.3, 2.7, 24]}, "conductivity_over_relaxation_time_by_axis_1e18_per_ohm_m_s": {"a": {"300 K": [0.045, 0.42, 3.3, 26], "600 K": [0.038, 0.34, 3.1, 26], "900 K": [0.21, 0.33, 2.9, 25]}, "b": {"300 K": [null, 0.36, 3.1, 25], "600 K": [0.035, 0.31, 2.9, 25], "900 K": [0.21, 0.31, 2.7, 24]}, "c": {"300 K": [null, 0.23, 2.5, 23], "600 K": [0.029, 0.25, 2.5, 24], "900 K": [0.22, 0.27, 2.4, 23]}}, "undoped_seebeck_coefficient_microvolt_per_K": {"300 K": -663, "600 K": -334, "900 K": -224}, "undoped_seebeck_coefficient_with_scattering_by_density_of_states_microvolt_per_K": {"300 K": -749, "600 K": -355, "900 K": -227}, "undoped_seebeck_coefficient_by_axis_microvolt_per_K": {"a": {"300 K": null, "600 K": -316, "900 K": -211}, "b": {"300 K": null, "600 K": null, "900 K": -223}, "c": {"300 K": null, "600 K": -353, "900 K": -238}}, "undoped_conductivity_over_relaxation_time_1e18_per_ohm_m_s": {"300 K": null, "600 K": 0.039, "900 K": 0.3}, "undoped_conductivity_over_relaxation_time_by_axis_1e18_per_ohm_m_s": {"a": {"300 K": null, "600 K": 0.038, "900 K": 0.29}, "b": {"300 K": null, "600 K": null, "900 K": 0.3}, "c": {"300 K": null, "600 K": 0.041, "900 K": 0.31}}, "undoped_carriers_of_each_sign_per_cm3": {"300 K": 340000000000000.0, "600 K": 1e+17, "900 K": 9.1e+17}, "fermi_level_below_the_valence_band_top_eV": {"300 K": [-0.07, 0.0, 0.08, 0.31], "600 K": [-0.21, -0.09, 0.05, 0.29], "900 K": [-0.34, -0.2, 0.0, 0.27]}, "conductivity_mass_in_electron_masses": {"300 K": [0.79, 0.83, 0.95, 1.1], "600 K": [0.94, 0.95, 0.99, 1.1], "900 K": [1.0, 1.0, 1.0, 1.2]}, "seebeck_mass_in_electron_masses": {"300 K": [0.8, 0.86, 1.1, 1.5], "600 K": [1.1, 1.1, 1.1, 1.5], "900 K": [1.2, 1.2, 1.2, 1.5]}, "highest_power_factor_over_relaxation_time_1e10_W_per_m_K2_s": {"300 K": 5.0, "600 K": 18, "900 K": 34}, "doping_at_that_power_factor_per_cm3": {"300 K": 1e+21, "600 K": 1e+21, "900 K": 1e+21}, "seebeck_coefficient_at_that_power_factor_microvolt_per_K": {"300 K": 45, "600 K": 85, "900 K": 119}, "with_a_coefficient_of_at_least_100_microvolt_per_K": {"highest_power_factor_over_relaxation_time_1e10_W_per_m_K2_s": {"300 K": 5.0, "600 K": 17}, "doping_at_that_power_factor_per_cm3": {"300 K": 1e+20, "600 K": 7e+20}, "seebeck_coefficient_at_that_power_factor_microvolt_per_K": {"300 K": 118, "600 K": 100}}, "gap_of_these_bands_eV": 0.45}, "structure": {"cell": {"a": 7.162, "b": 8.323, "c": 6.83}, "sites": [["Hg", "4a", 0.0875, 0.1241, 0], ["Zn", "4a", 0.0788, 0.6255, 0.0027], ["Se", "4a", 0.0678, 0.6113, 0.6452], ["Se", "4a", 0.0963, 0.1387, 0.6113]], "relaxed_in": "r²SCAN+rVV10", "starting_structure": "a calculated one from the Alexandria database"}, "ground_state": {"method": "r²SCAN+rVV10", "program": "dft", "energy_above_hull_meV_per_atom": 20, "magnetic_order": "none"}, "notes_on_the_results": {"notes": ["The undoped crystal's own electrons and holes change the coefficient by 10 μV/K or more up to 10¹⁸ per cm³ at 600 K and up to 10¹⁹ at 900 K, and the second set's often at heavier doping and lower temperature too. Those values, of which some even have their sign reversed, hang on the gap, and on giving electrons and holes the same relaxation time. r²SCAN usually makes a gap too narrow. HSE06 gives these bands a gap of 0.97 eV.", "The bands have a gap of 0.45 eV, against a gap of 0.55 eV without spin–orbit coupling.", "Within 0.3 eV of their top, the valence bands have maxima at Γ (one valley) and at Γ (one valley, 0.06 eV lower).", "The sums count the calculated bands' states within 1.2 eV of the band edges, with BoltzTraP2's limit on the Fermi function's argument (fd._FD_XMAX) set to 60. For the second set, our script finds the mean squared velocity at each energy in bins of 0.005 meV, on up to eight randomly shifted k-meshes.", "BoltzTraP2 interpolated the bands from 388 k-points that symmetry leaves distinct, and misses further points near the edges by about 1 meV. The crystal's lattice planes lie up to 8.3 Å apart, so each k-point near a band edge was put on a line of 12 across the zone, at right angles to those planes. As a check, the sums were repeated with lines of half as many, and with a Fourier series that is smoother from one line to the next, each time with other random shifts. That changes the given tables of Seebeck coefficients and conductivities by 5% or less, with a coefficient's size taken as at least 86 μV/K and at most 500. Any that it changes by over 5%, or doesn't give, is null, as is an axis's coefficient wherever its conductivity is. So is any mass or power factor that rests on one, or itself changes by over 10%, or whose best doping isn't settled.", "The highest power factor is sought among the dopings of 10¹⁷ to 10²¹ per cm³ that give the coefficient the carriers' own sign, and leave the Fermi level within 0.5 eV of the gap. At 300, 600 and 900 K it is still rising at one of those limits. At 300 and 600 K its coefficient is under 100 μV/K in size, so the carriers' own conduction of heat would leave a poor thermoelectric."]}, "run_times": {"this_property": ["r²SCAN single point, 2 runs (16 atoms): 31 s (36 k-points) and 46 s (96 k-points) on 4 vCPUs (AMD EPYC).", "r²SCAN single point with band energies (16 atoms, 72 k-points, bands at 93 k-points): 37 s on 16 vCPUs (AMD EPYC).", "r²SCAN single point with band energies (16 atoms, 72 k-points, bands at 4 k-points): 61 s on 4 vCPUs (AMD EPYC).", "r²SCAN+SOC single point with band energies, 4 runs (16 atoms, 48 k-points): from 53 s (bands at 25 k-points) to 86 s (bands at 52 k-points) on 16 vCPUs (AMD EPYC), summing to 4.2 min.", "r²SCAN+SOC single point with band energies, 2 runs (16 atoms, 48 k-points, bands at 145 k-points): 3.7 to 6.2 min each on 16 vCPUs (Intel Xeon).", "BoltzTraP2, band interpolation and Boltzmann transport, 3 runs (16 atoms, 14 bands): from 13 s (388 irreducible k-points) to 20 s (295 irreducible k-points) on 4 vCPUs (Intel Xeon), summing to 52 s.", "BoltzTraP2, band interpolation and search for valleys (16 atoms, 14 bands, 104 irreducible k-points): 5 s on 4 vCPUs (AMD EPYC).", "Together these used 4.2 vCPU-hours."]}}